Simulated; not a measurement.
{"series": "SiHCl3* → SiHCl2* + Cl* on tetragonal WSi₂(112)", "what_changes": "the layer that covers the face", "about": "These values are gathered from the members' own records, and the series may have further members that aren't given here. A pair of members is compared in the methods that have both. The methods disagree on it if two put it in opposite orders, each by more than any stated margin, and it's otherwise too close to tell if one is within that margin. Signs are counted likewise. A percentage is null where the mean size is within the margin. Agreement between methods doesn't show that they're right.", "quantities": [{"quantity": "the top above the free molecule, in eV", "methods_and_checks": ["Plane-wave PAW DFT. rev-vdW-DF2 made the structures and vibrations, from starts that learned potentials proposed, and r²SCAN+rVV10, optB88-vdW and RPBE are single points on those structures. optB88-vdW is close kin to rev-vdW-DF2, so their agreement shows little. RPBE has no dispersion, so it binds large fragments too weakly, to the slab and to each other. A star marks what is adsorbed. Energies are electronic, with no zero-point energy unless they say so. PET-MAD ran with D3 dispersion. A covered cell keeps its whole layer, and no barrier to getting through that is counted. Against 15 barriers of small molecules on Ru, Rh, Ir and NiAl, derived from measurements (three are those of functionals that match molecular beams, one of them RPBE), the mean absolute error was 0.41 eV (46% of the mean size) in rev-vdW-DF2, 0.50 (55%) in r²SCAN+rVV10, 0.35 (39%) in optB88-vdW and 0.16 (18%) in RPBE. On average rev-vdW-DF2 put the 7 from the gas 0.56 eV (77%) too low, the 5 splittings on the surface 0.29 eV (31%) too low and the 3 recombinations 0.28 eV (22%) too high. In rev-vdW-DF2, 29 differences between them of over 0.2 eV (0.87 on average) were 58% off, and 86% had the right sign. So rev-vdW-DF2 missed our pass mark (0.2 eV and 25%, with differences under 50% off and 85% right in sign). RPBE met it. Trends between faces are barely tested. No measured case had a halogen, a precursor or a large ligand, or was on Mo or a silicide. That check is of clean faces. Among spectators only two values were checked, water's binding among O on Ru and CO's barrier to burning among O on Rh (with 0.44 of a layer, against the measured 0.5), and the mean absolute error was 0.18 eV (20% of the mean size) in rev-vdW-DF2, 0.33 (37%) in r²SCAN+rVV10, 0.18 (21%) in optB88-vdW and 0.27 (30%) in RPBE. These are too few for a pass."], "members": [{"member": "none", "rev-vdW-DF2": 0.13, "r²SCAN+rVV10": 0.21, "optB88-vdW": 0.06, "RPBE": 0.89}, {"member": "CH3*, 6 in the cell, or 4.8 a nm²", "note": "Its own record lists doubts. ", "r²SCAN+rVV10": 1.64, "optB88-vdW": 1.21, "RPBE": 2.81}, {"member": "Br*, 8 in the cell, or 6.4 a nm²", "note": "Its own record lists doubts. ", "rev-vdW-DF2": 1.67, "r²SCAN+rVV10": 1.82, "optB88-vdW": 1.55, "RPBE": 3.52}, {"member": "Cl*, 10 in the cell, or 8.0 a nm²", "note": "Its own record lists doubts. ", "r²SCAN+rVV10": 2.79, "optB88-vdW": 2.53, "RPBE": 4.36}, {"member": "CO*, 12 in the cell, or 9.6 a nm²", "note": "Its own record lists doubts. ", "r²SCAN+rVV10": 0.81, "optB88-vdW": 0.48, "RPBE": 2.42}, {"member": "O*, 16 in the cell, or 12.9 a nm²", "note": "Its own record lists doubts.", "rev-vdW-DF2": 0.88, "r²SCAN+rVV10": 0.91, "optB88-vdW": 0.66, "RPBE": 1.93}, {"member": "F*, 18 in the cell, or 14.5 a nm²", "note": "On the lowest proposed path DFT couldn't converge this step's saddle, so the barrier is only an estimate, which may be too high or too low. Its own record lists doubts. ", "rev-vdW-DF2": 1.91, "r²SCAN+rVV10": 2.22, "optB88-vdW": 1.61, "RPBE": 2.89}, {"member": "Si*, 18 in the cell, or 14.5 a nm²", "note": "The saddle's mode hardly changes the reacting Cl–Si distance, so it's mainly another motion, such as a turn, a slide or an approach to the slab. Its own record lists doubts.", "rev-vdW-DF2": -0.04, "r²SCAN+rVV10": 0.01, "optB88-vdW": -0.15, "RPBE": 0.85}]}]}